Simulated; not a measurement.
{"formula": "V4O5F7", "space_group": "P1", "property": "electric field gradients and quadrupole couplings", "method": {"name": "r²SCAN+U (U = 1 eV on V)", "program": "dft", "known_error": "In our tests on 74 crystals, none a known magnet or with a U, 83 quadrupole couplings lay typically 10% from the measured ones, but small ones can be far off, and in four salts with nearly degenerate d orbitals Fe's Mössbauer splittings were mostly 1.6 to 3 times too large."}, "notes": ["The gradients are for atoms at rest. Vzz is the tensor's principal value of largest size. A coupling is the size of eQVzz/h, for the isotope's tabulated quadrupole moment Q (Stone, IAEA, INDC(NDS)-0833, 2021). A site's number counts its element's sites in the structure's order.", "The gradients are those of the magnetic state, whose order, uneven filling of the orbitals or slight distortion can give a site a gradient or an asymmetry that the structure's symmetry forbids. Where it makes a site's atoms differ, the largest is given. An NQR line leaves out the hyperfine field of that order, which would split it.", "The remaining notes are on the crystal's structure and ground state.", "In our tests on five chlorides and bromides, the gap in r²SCAN with a U was up to 1.5 eV too narrow. We have tested no fluoride, whose gap may be several eV too narrow.", "r²SCAN+U can choose the wrong magnetic order, or give one to a crystal that really has none.", "A U can give moments to a compound with one d electron that really has none, as it does the metal SrVO₃, and VO₂, whose ions really pair."], "caution": "Some of these results are doubtful; see the notes after them.", "structure": {"cell": {"a": 5.141, "b": 5.249, "c": 8.841, "alpha": 106.07, "beta": 90.06, "gamma": 119.07}, "sites": [["V", "1a", 0, 0, 0], ["V", "1a", 0.2068, 0.5286, 0.7589], ["V", "1a", 0.456, 0.0182, 0.4888], ["V", "1a", 0.7378, 0.519, 0.2578], ["O", "1a", 0.0585, 0.3068, 0.8669], ["O", "1a", 0.0906, 0.7832, 0.8205], ["O", "1a", 0.0979, 0.805, 0.4114], ["O", "1a", 0.561, 0.301, 0.3681], ["O", "1a", 0.9531, 0.7884, 0.1122], ["F", "1a", 0.429, 0.2858, 0.0686], ["F", "1a", 0.4375, 0.3058, 0.6673], ["F", "1a", 0.47, 0.7862, 0.6158], ["F", "1a", 0.5869, 0.7973, 0.3211], ["F", "1a", 0.5841, 0.8001, 0.9048], ["F", "1a", 0.9288, 0.283, 0.5721], ["F", "1a", 0.9418, 0.304, 0.1607]], "relaxed_in": "r²SCAN+U (U = 1 eV on V)", "starting_structure": "a calculated one from the Materials Project"}, "values": {"sites": {"V1": {"Vzz_1e21_V_per_m2": -3.28, "asymmetry": 0.41, "Vzz_axis": "at 83° to its shortest bond (to O)", "isotope": "51V", "quadrupole_coupling_size_MHz": 4.12, "highest_NQR_line_MHz": 0.868}, "V2": {"Vzz_1e21_V_per_m2": -5.95, "asymmetry": 0.89, "Vzz_axis": "at 36° to its shortest bond (to O)", "isotope": "51V", "quadrupole_coupling_size_MHz": 7.48, "highest_NQR_line_MHz": 1.47}, "V3": {"Vzz_1e21_V_per_m2": 5.27, "asymmetry": 0.54, "Vzz_axis": "towards a neighbouring O", "isotope": "51V", "quadrupole_coupling_size_MHz": 6.62, "highest_NQR_line_MHz": 1.38}, "V4": {"Vzz_1e21_V_per_m2": 1.6, "asymmetry": 0.68, "Vzz_axis": "towards a neighbouring O", "isotope": "51V", "quadrupole_coupling_size_MHz": 2.01, "highest_NQR_line_MHz": 0.41}, "O1": {"Vzz_1e21_V_per_m2": -2.58, "asymmetry": 0.68, "isotope": "17O", "quadrupole_coupling_size_MHz": 1.59, "highest_NQR_line_MHz": 0.445}, "O2": {"Vzz_1e21_V_per_m2": -5.01, "asymmetry": 0.06, "isotope": "17O", "quadrupole_coupling_size_MHz": 3.1, "highest_NQR_line_MHz": 0.93}, "O3": {"Vzz_1e21_V_per_m2": 1.44, "asymmetry": 0.36, "isotope": "17O", "quadrupole_coupling_size_MHz": 0.889, "highest_NQR_line_MHz": 0.26}, "O4": {"Vzz_1e21_V_per_m2": -0.89, "asymmetry": 1.0, "isotope": "17O", "quadrupole_coupling_size_MHz": 0.548, "highest_NQR_line_MHz": 0.145}, "O5": {"Vzz_1e21_V_per_m2": 0.54, "asymmetry": 0.91, "isotope": "17O", "quadrupole_coupling_size_MHz": 0.335, "highest_NQR_line_MHz": 0.09}, "F1": {"Vzz_1e21_V_per_m2": 11.7, "asymmetry": 0.29}, "F2": {"Vzz_1e21_V_per_m2": 11.5, "asymmetry": 0.39}, "F3": {"Vzz_1e21_V_per_m2": 10.5, "asymmetry": 0.3}, "F4": {"Vzz_1e21_V_per_m2": 12.2, "asymmetry": 0.13}, "F5": {"Vzz_1e21_V_per_m2": 13.7, "asymmetry": 0.06}, "F6": {"Vzz_1e21_V_per_m2": 11.0, "asymmetry": 0.28}, "F7": {"Vzz_1e21_V_per_m2": 12.5, "asymmetry": 0.02}}}, "ground_state": {"method": "r²SCAN+U", "program": "dft", "energy_above_hull_meV_per_atom": 12, "magnetic_order": "antiferromagnetic", "kind_of_order_is_decided_in_this_method": false}, "notes_on_the_results": {"notes": ["By Löwdin's projections, V1's d orbitals hold 3.11 electrons, and dxy + dx²−y² − (dxz + dyz)/2 − dz² is −0.21, with z along the axis of Vzz; V2's d orbitals hold 3.10 electrons, and dxy + dx²−y² − (dxz + dyz)/2 − dz² is −0.23, with z along the axis of Vzz; V3's d orbitals hold 3.08 electrons, and dxy + dx²−y² − (dxz + dyz)/2 − dz² is +0.36, with z along the axis of Vzz. These counts move charge from anions to cations, so they compare only between sites with like neighbours, and to about 0.03 electron. A positive imbalance makes Vzz more positive, but uneven p orbitals, which aren't counted, often outweigh it.", "Where the asymmetry is near 1, Vzz's sign and axis say little.", "The remaining notes are on the crystal's structure and ground state.", "Another structure of this formula, one from the Materials Project in space group P1 too but with its atoms arranged differently, lies 6 meV per atom below the crystal.", "The magnetic order is undecided, since the lowest states are too close to rank with confidence.", "The electrons with a U may settle in several states, and this is the lowest that a search found in this cell."]}, "run_times": {"this_property": ["r²SCAN+U single point with electric field gradients (32 atoms, 128 k-points, spin-polarised): 2.6 min on 16 vCPUs (AMD EPYC).", "r²SCAN+U single point (32 atoms, 128 k-points, spin-polarised): 3.6 min on 16 vCPUs (AMD EPYC).", "Together these used 99 vCPU-minutes."]}}